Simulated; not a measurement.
{"formula": "CsCaCrF6", "space_group": "Imma", "property": "magnetic ground state among collinear orders", "method": {"name": "r²SCAN+U (U = 1 eV on Cr)", "program": "dft", "known_error": "On oxides and halides with a U in our tests, it told rightly whether a magnet has a net moment or is an antiferromagnet in 158 of 184, missed measured ordered moments by 0.3 μB on average, and gave an order to 10 of 11 that really have none. Its competing phases and elements may have used any of our builds. Put on one zero, their energies agreed within 0.13 meV per atom in nine of ten, but about one magnetic run in fifty ended in another state."}, "notes": ["The moments are spins alone, and a site's is that within a sphere whose radius is about 0.4 of its atom's shortest bond.", "In our tests on five chlorides and bromides, the gap in r²SCAN with a U was up to 1.5 eV too narrow. We have tested no fluoride, whose gap may be several eV too narrow."], "caution": "Some of these results are doubtful; see the notes after them.", "values": {"magnetic_order": "antiferromagnetic", "kind_of_order_is_decided_in_this_method": true, "net_moment_μB_per_formula_unit": 0.0, "site_moments_μB": {"Cr": [2.39, -2.39]}, "list_of_orders": [{"order": "spins opposed in all of the Cr–Cr pairs at 3.80 Å and none at 6.56 Å", "energy_meV_per_magnetic_atom": -13.0}, {"order": "spins opposed in all of the Cr–Cr pairs at 3.80 Å and half at 6.56 Å", "energy_meV_per_magnetic_atom": -12.9}, {"order": "the ground state's order (spins opposed in all of the Cr–Cr pairs at 3.80 Å and all at 6.56 Å)", "energy_meV_per_magnetic_atom": -12.9}, {"order": "spins opposed in half of the Cr–Cr pairs at 3.80 Å and half at 6.56 Å", "energy_meV_per_magnetic_atom": -6.4}, {"order": "parallel spins", "energy_meV_per_magnetic_atom": 0}]}, "structure": {"cell": {"a": 7.591, "b": 7.841, "c": 10.49}, "sites": [["Cs", "4e", 0, 0.25, 0.6066], ["Ca", "4a", 0, 0, 0], ["Cr", "4c", 0.25, 0.25, 0.25], ["F", "4e", 0, 0.25, 0.2712], ["F", "4e", 0, 0.25, 0.9018], ["F", "16j", 0.2329, 0.0789, 0.1223]], "relaxed_in": "r²SCAN+U (U = 1 eV on Cr)", "starting_structure": "a calculated one from the Alexandria database"}, "ground_state": {"method": "r²SCAN+U", "program": "dft", "energy_above_hull_meV_per_atom": 14}, "notes_on_the_results": {"notes": ["By their coarse meshes of k-points, the list's energies can be several meV off.", "Spins are opposed in all of the Cr–Cr pairs at 3.80 Å. The spins form alternating (101) layers, 3.1 Å apart. The pairs that F bridges at over 140° are Cr–F–Cr at 3.80 Å (167°), all opposed.", "This is the lowest state found from eight collinear starts. The list's distances and energies, per Cr, are from rougher runs with fewer k-points, on the structure relaxed from parallel spins. With the two compared states relaxed and with the full k-points, this state lies 14.0 meV per Cr below parallel spins. The list leaves out further states, from 0.0 up."]}}